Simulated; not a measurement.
{"formula": "Ca2Pt3Ge5", "space_group": "Cmc2_1", "property": "orbital make-up of the electronic states", "method": {"name": "r²SCAN, with Löwdin's projections of the states", "program": "our DFT code", "known_error": "In our tests on 61 crystals, our DFT code and VASP agreed within 0.05 eV on a centre and 1 point on a share nine times in ten, but another choice of orbitals often changes a share by 10 to 60% of itself, and typically moves a centre by 0.1 eV, or by 0.3 for an early metal's d and 0.7 for a metal's p."}, "notes": ["Our DFT code projects the states on free atoms' orbitals, made orthogonal by Löwdin's method, and our own script averages over energy, so counts and shares are approximate.", "A shell's centre is the mean energy of the middle 80% of its filled states, over all its element's atoms, and its marks are the means around their 10% and 90% points. Its count includes its share of the bonds, so a formally empty shell has one too.", "Energies are from the Fermi level, and states are counted down to −12 eV, or −17 for Ge 4s and Ge 4p. A shell may have gaps between its marks, so its centre is a mean and needn't be a level. Weight in a distant band can pull a mark far out, and the centre too.", "Densities of states are of both spins, and are converged to about 5%, except beside narrow peaks and in dips. Those at the Fermi level are averaged over about 0.1 eV, so beside a steep edge they take in its tail.", "The rest of the states lies in shells that aren't named, such as most elements' outer s, or in no orbital, as between the atoms. Most metals' empty p shells aren't projected on, so their neighbours' counts and shares take in part of that weight.", "The empty d shell of Ca is projected on for the shares, and not for the counts.", "The d shell of Ca is wide enough to take in part of the neighbours' states, so its weight at the Fermi level can be too high.", "These states are calculated without spin–orbit coupling, which would split Pt 5d."], "values": {"filled_shells": {"Pt 5d": {"electrons_per_atom": 9.0, "centre_eV": -3.93, "lower_mark_eV": -5.8, "upper_mark_eV": -2.1}, "Ge 4s": {"electrons_per_atom": 1.6, "centre_eV": -8.65, "lower_mark_eV": -11.1, "upper_mark_eV": -2.4}, "Ge 4p": {"electrons_per_atom": 2.9, "centre_eV": -3.55, "lower_mark_eV": -7.3, "upper_mark_eV": -0.7}}, "states_at_the_fermi_level_per_eV_per_atom": 0.28, "mean_states_per_eV_per_atom_in_ranges_from_the_fermi_level": {"−1.5 to 0 eV": 0.44, "−0.3 to 0 eV": 0.29, "0 to 0.3 eV": 0.25, "0 to 1.5 eV": 0.28}, "shares_at_the_fermi_level_percent": {"Ge 4p": 49, "Pt 5d": 20, "Ca 3d": 15, "Ge 4s": 9, "the rest": 8}, "states_at_the_fermi_level_per_eV_per_atom_of_its_element": {"Ca 3d": 0.2, "Pt 5d": 0.18, "Ge 4s": 0.052, "Ge 4p": 0.27}}, "structure": {"cell": {"a": 4.279, "b": 24.761, "c": 6.916}, "sites": [["Ca", "4a", 0, 0.0197, 0], ["Ca", "4a", 0, 0.3238, 0.0105], ["Pt", "4a", 0, 0.1067, 0.7305], ["Pt", "4a", 0, 0.2794, 0.5202], ["Pt", "4a", 0, 0.4438, 0.7853], ["Ge", "4a", 0, 0.1014, 0.3637], ["Ge", "4a", 0, 0.2055, 0.8102], ["Ge", "4a", 0, 0.2077, 0.2276], ["Ge", "4a", 0, 0.3831, 0.4736], ["Ge", "4a", 0, 0.4522, 0.1646]], "relaxed_in": "r²SCAN", "starting_structure": "a calculated one from the Alexandria database"}, "ground_state": {"method": "r²SCAN", "program": "our DFT code", "energy_above_hull_meV_per_atom": 31, "magnetic_order": "none"}, "notes_on_the_results": {"notes": ["Within 1.5 eV of the Fermi level the density of states, per eV and atom and averaged over about 0.1 eV, is highest (0.54) at −1.30 eV. Within 1.5 eV of the Fermi level it is lowest (0.18) at +0.40 eV.", "The remaining notes are on the crystal's structure and ground state.", "Another structure of this formula, one from OQMD in space group Ibam, lies 28 meV per atom below the crystal."]}, "run_times": {"this_property": ["Our DFT code, r²SCAN single point with density of states, 2 runs (20 atoms, 405 k-points, 2,560-point k-mesh for the density of states): 10 to 11 min each on 16 vCPUs (Intel Xeon).", "Of these, the runs added for the analysis of the shells (methods run: r²SCAN) used 3.0 vCPU-hours.", "Of these, the runs added for the analysis of the Fermi level (methods run: r²SCAN) used 2.7 vCPU-hours.", "A calculation may also rest on runs that weren't added for it."]}}